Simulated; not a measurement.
{"formula": "Hf2Sn", "space_group": "Pnma", "property": "relaxed structure and formation energy", "method": {"name": "r²SCAN", "program": "our DFT code", "known_error": "On alloys and other crystals with few anions or none in our tests, it missed measured formation enthalpies by 0.05 eV per atom and volumes by 1.5% on average. Its competing phases and elements may have used any of our builds. Put on one zero, their energies agreed within 0.13 meV per atom in nine of ten, but about one magnetic run in fifty ended in another state."}, "notes": ["A learned potential took the relaxation's first steps, and DFT finished it. No distortion of lower symmetry was looked for, except any that an order of spins or orbitals brings, so the crystal may be unstable against one.", "The values with spin–orbit coupling rest on a further run, with no atom moved. All the others leave it out.", "The hull is built from a list of measured and predicted phases of these elements, in the same method. Most of those were relaxed by a learned potential and then loosely by DFT, which in a few left the potential's cell as it was.", "In our tests the cohesive energies of 22 transition metals missed by 0.4 eV per atom on average, and a compound carries its elements' errors in proportion.", "The states at the Fermi level are averaged over about 0.1 eV.", "A label such as Hf1 counts that element's sites, in the structure's order.", "The formation energy is relative to hcp Hf and grey Sn.", "r²SCAN puts grey tin, the reference for Sn, about 0.1 eV per atom too far below white tin, the metal (against the real difference in Mehl et al., arXiv:2010.07168). So a metal's formation energy can be about 0.1 eV too high for each Sn atom, as our fit to measured intermetallics also finds, with a wide scatter. That changes its energy above the hull only where elemental Sn is a competing phase."], "structure": {"cell": {"a": 5.895, "b": 4.789, "c": 9.137}, "sites": [["Hf", "4c", 0.1165, 0.25, 0.1987], ["Hf", "4c", 0.1483, 0.25, 0.5357], ["Sn", "4c", 0.1661, 0.25, 0.8675]], "relaxed_in": "r²SCAN", "before_relaxation": {"source": "a calculated one from the Alexandria database", "space_group": "Pnma", "cell": {"a": 5.908, "b": 4.818, "c": 9.163}, "sites": [["Hf", "4c", 0.1183, 0.25, 0.1983], ["Hf", "4c", 0.1481, 0.25, 0.5349], ["Sn", "4c", 0.1651, 0.25, 0.8669]]}}, "values": {"formation_energy_eV_per_atom": -0.357, "energy_above_hull_meV_per_atom": 28, "cohesive_energy_eV_per_atom": 5.69, "band_gap_eV": 0.0, "states_at_fermi_level_per_eV_per_atom": 0.65, "unenhanced_sommerfeld_coefficient_mJ_per_K2_per_mol_of_atoms": 1.52, "density_g_per_cm3": 12.25, "volume_Å3_per_atom": 21.5, "magnetic_order": "none", "formation_energy_with_spin_orbit_eV_per_atom": -0.357, "band_gap_with_spin_orbit_eV": 0.0, "states_at_fermi_level_with_spin_orbit_per_eV_per_atom": 0.65, "dimensions_of_bonding": 3, "is_polar": false, "nearest_neighbours_Å": {"Hf–Sn": 2.98}, "neighbours": {"Hf1": "5 Sn (2 at 2.98, 1 at 3.04 and 2 at 3.12 Å) and 9 Hf at 3.09 to 3.80 Å", "Hf2": "5 Sn at 2.98 to 3.18 Å and 9 Hf at 3.04 to 3.80 Å", "Sn": "10 Hf at 2.98 to 3.18 Å"}, "shortest_distances_of_other_pairs_Å": {"Sn–Sn": 3.65}, "lowest_mixture_of_other_formulas": [{"formula": "Hf5Sn3", "space_group": "P6_3/mcm", "share_of_atoms": 0.889, "formation_energy_eV_per_atom": -0.433, "structure_is_from": "the Materials Project"}, {"formula": "Hf", "share_of_atoms": 0.111}], "energy_above_that_mixture_meV_per_atom": 28}, "notes_on_the_results": {"notes": ["Only estimates put some other structures of this formula higher, so one may still be lower. They rest partly on a stored DFT result in ABINIT's r²SCAN, shifted by a fit to the scale of our DFT code's r²SCAN, and partly on a structure that a learned potential relaxed, and DFT didn't. The nearest are in space groups I4/mcm and P6_3/mmc, and are estimated to lie about 35 and 45 meV per atom higher.", "The relaxed crystal is itself among the listed phases, one from Alexandria.", "No lower state came from starting with parallel or opposed spins."]}, "run_times": {"relaxation_and_ground_state": ["The learned potential PET-MAD, first guess at the structure, which DFT may not use (12 atoms): 11 s on 4 vCPUs (AMD EPYC).", "Our DFT code, r²SCAN single point, 7 runs: from 14 s (12 atoms, 128 k-points, light settings) to 92 s (24 atoms, 64 k-points, spin-polarised, light settings) on 4 vCPUs, summing to 5.2 min.", "Our DFT code, r²SCAN single point, 3 runs (12 atoms): from 3 s (120 k-points, light settings) to 3 s (120 k-points, spin-polarised, light settings) on one H100 GPU, summing to 8 s.", "Our DFT code, r²SCAN single point, 2 runs (spin-polarised, light settings): 10 s (12 atoms, 120 k-points) and 44 s (24 atoms, 64 k-points) on 16 vCPUs (AMD EPYC).", "Our DFT code, r²SCAN relaxation (12 atoms, 144 k-points, 6 steps): 61 s on 4 vCPUs (Intel Xeon Platinum 8488C).", "Our DFT code, r²SCAN single point with band energies (12 atoms, 180 k-points, bands at 180 k-points): 59 s on 4 vCPUs (Intel Xeon Platinum 8375C).", "Our DFT code, r²SCAN single point with density of states (12 atoms, 90 k-points, 720-point k-mesh for the density of states): 28 s on 4 vCPUs (AMD EPYC 9R45).", "Our DFT code, r²SCAN+SOC single point with density of states (12 atoms, 90 k-points, 720-point k-mesh for the density of states): 4 s on one H100 GPU.", "Together these used 46 vCPU-minutes and 13 s of an H100."]}}